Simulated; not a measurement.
{"formula": "Sc2ZnSi", "space_group": "P2_1/m", "property": "relaxed structure and formation energy", "method": {"name": "r²SCAN", "program": "dft", "known_error": "On alloys and other crystals with few anions or none in our tests, it missed measured formation enthalpies by 0.05 eV per atom and volumes by 1.5% on average. Its competing phases and elements may have used any of our builds. Put on one zero, their energies agreed within 0.13 meV per atom in nine of ten, but about one magnetic run in fifty ended in another state."}, "notes": ["A learned potential took the relaxation's first steps, and DFT finished it. No distortion of lower symmetry was looked for, except any that an order of spins or orbitals brings, so the crystal may be unstable against one.", "The hull is built from a list of measured and predicted phases of these elements, in the same method. Most of those were relaxed by a learned potential and then loosely by DFT, which in a few left the potential's cell as it was.", "In our tests the cohesive energies of 22 transition metals missed by 0.4 eV per atom on average, and a compound carries its elements' errors in proportion.", "The states at the Fermi level are averaged over about 0.1 eV.", "A label such as Sc1 counts that element's sites, in the structure's order.", "The formation energy is relative to hcp Sc (ferromagnetic in r²SCAN, unlike the real metal; the moments lower that metal by about 40 meV per Sc atom), hcp Zn and diamond Si.", "Our list of phases has no other structure of this formula, so none was compared."], "caution": "Some of these results are doubtful; see the notes after them.", "structure": {"cell": {"a": 5.405, "b": 3.847, "c": 7.735, "beta": 109.2}, "sites": [["Sc", "2e", 0.2056, 0.25, 0.4267], ["Sc", "2e", 0.7168, 0.25, 0.9316], ["Zn", "2e", 0.6318, 0.25, 0.2886], ["Si", "2e", 0.1403, 0.25, 0.7885]], "relaxed_in": "r²SCAN", "before_relaxation": {"source": "a calculated one from the Alexandria database", "space_group": "P2_1/m", "cell": {"a": 5.455, "b": 3.907, "c": 7.652, "beta": 110.79}, "sites": [["Sc", "2e", 0.206, 0.25, 0.4248], ["Sc", "2e", 0.7234, 0.25, 0.9304], ["Zn", "2e", 0.6289, 0.25, 0.2893], ["Si", "2e", 0.1396, 0.25, 0.7895]]}}, "values": {"formation_energy_eV_per_atom": -0.604, "energy_above_hull_meV_per_atom": 65, "cohesive_energy_eV_per_atom": 4.15, "band_gap_eV": 0.0, "states_at_fermi_level_per_eV_per_atom": 0.73, "unenhanced_sommerfeld_coefficient_mJ_per_K2_per_mol_of_atoms": 1.72, "density_g_per_cm3": 4.01, "volume_Å3_per_atom": 18.98, "magnetic_order": "ferromagnetic", "kind_of_order_is_decided_in_this_method": false, "net_moment_μB_per_formula_unit": 0.45, "dimensions_of_bonding": 3, "is_polar": false, "nearest_neighbours_Å": {"Zn–Si": 2.46, "Sc–Si": 2.81}, "neighbours": {"Sc1": "3 Si (2 at 2.81 and 1 at 2.93 Å), 4 Zn (3 at 2.84 and 1 at 2.93 Å) and 6 Sc (2 at 3.40, 2 at 3.51 and 2 at 3.57 Å)", "Sc2": "4 Si (2 at 2.81, 1 at 2.85 and 1 at 2.94 Å), 3 Zn (2 at 2.84 and 1 at 2.94 Å) and 6 Sc (2 at 3.46, 2 at 3.47 and 2 at 3.51 Å)", "Zn": "2 Si at 2.46 Å (103° apart) and 7 Sc (5 at 2.84, 1 at 2.93 and 1 at 2.94 Å)", "Si": "2 Zn at 2.46 Å (103° apart) and 7 Sc at 2.81 to 2.94 Å"}, "shortest_distances_of_other_pairs_Å": {"Zn–Zn": 3.85, "Si–Si": 3.85}, "lowest_mixture_of_other_formulas": [{"formula": "Sc5Si3", "space_group": "P6_3/mcm", "share_of_atoms": 0.571, "formation_energy_eV_per_atom": -0.81, "structure_is_from": "the Materials Project"}, {"formula": "ScZn2", "space_group": "P6/mmm", "share_of_atoms": 0.268, "formation_energy_eV_per_atom": -0.407, "structure_is_by_analogy": true}, {"formula": "Sc3Zn4Si2", "space_group": "P-62m", "share_of_atoms": 0.161, "formation_energy_eV_per_atom": -0.606, "structure_is_by_analogy": true}], "energy_above_that_mixture_meV_per_atom": 65}, "notes_on_the_results": {"notes": ["The magnetic order is undecided, since the lowest states are too close to rank with confidence. DFT often gives a metal weak moments that the real one lacks, so this one's may not be real."]}, "run_times": {"relaxation_and_ground_state": ["The learned potential PET-MAD, first guess at the structure, which DFT may not use (8 atoms): 10 s on 4 vCPUs (Intel Xeon).", "r²SCAN single point, 8 runs (8 atoms): from 9 s (240 k-points, light settings) to 72 s (240 k-points, spin-polarised, light settings) on 4 vCPUs (AMD EPYC), summing to 4.3 min.", "r²SCAN single point, 5 runs: from 8 s (16 atoms, 120 k-points, spin-polarised, light settings) to 21 s (8 atoms, 616 k-points, spin-polarised) on 16 vCPUs (AMD EPYC), summing to 58 s.", "r²SCAN relaxation, 3 runs (8 atoms): from 10 s (240 k-points, 5 steps) to 31 s (240 k-points, spin-polarised, 8 steps) on 16 vCPUs (AMD EPYC), summing to 57 s.", "r²SCAN single point with band energies (8 atoms, 616 k-points, bands at 416 k-points, spin-polarised): 29 s on 16 vCPUs (AMD EPYC).", "Together these used 56 vCPU-minutes."]}}